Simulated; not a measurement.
{"material": "monolayer HfSe₂ on Pd(111)", "family": "contacts to monolayer semiconductors", "design": {"channel": "HfSe2", "contact": "Pd", "face": null}, "system": "monolayer HfSe₂ on Pd(111)", "channel": "HfSe₂", "contact": "Pd", "contact_structure": "fcc", "contact_face": "(111)", "method": "One unstrained sheet on a slab of the contact, relaxed in r²SCAN+rVV10 by our DFT code, with 0.1 eV of Gaussian smearing, from a structure that the learned potential PET-MAD had chosen and relaxed. The free sheet's HSE06 band edges, with spin–orbit shifts from r²SCAN in VASP, are placed by the electrostatic potential at the sheet's innermost atoms. The values are the cells' weighted mean.", "check_against_measurements": {"summary": "Against published spectra of 18 monolayers on clean conductors (such as those of Bruix et al.), hole barriers were 0.20 eV off (root mean square, and 0.64 at worst), and the change from one channel to another 0.13 eV off, while three monolayer transistors' electron barriers (Xing et al. and Liu et al.) were 0.16 to 0.63 eV under the calculated ones. The change from one contact to another is much less sure: in those spectra it was 0.23 eV off, no better than predicting no change (0.20), and in devices, mostly of thicker flakes that were calculated as one sheet, it was 0.34 eV off against 0.42, a gain that rests on one laboratory's series, with only 5 of 14 large calculated changes measured at half their size or more. One more measured contact gave no result, as its relaxation didn't settle. A later comparison, with one spectrum each of MoSSe, WSSe, PtTe₂, phosphorene, arsenene and PbI₂ (such as that of Sakano et al.), was worse: their hole barriers were 0.38 eV off (0.73 for phosphorene), and a change of channel 0.41 eV, against 0.73 for predicting none. Beyond those, only the dichalcogenides of Mo and W, PtSe₂, InSe and GaSe were compared. The other properties, the metallic compounds and most of the other contacts weren't.", "properties": {"electron barrier": {"bar": "missed, with an error of 0.23 eV in a change of contact in spectra, against 0.20 for predicting no change, though it met the bar in devices and, over all the spectra, for a change of channel", "least_change_taken_as_resolved": "0.45 eV"}, "hole barrier": {"bar": "missed, with an error of 0.23 eV in a change of contact in spectra, against 0.20 for predicting no change, though it met the bar in devices and, over all the spectra, for a change of channel", "least_change_taken_as_resolved": "0.45 eV"}}, "failed": {"a barrier's change between two contacts, against spectra": "an error in a change of 0.23 eV, against a bar of 0.40 and 0.20 for predicting no change, though it beat that against devices"}}, "limits": "This is an ideal, clean and static contact to an undoped sheet, unlike a metal that is evaporated straight onto one. The free sheet's edges are moved rigidly, which leaves out the contact's screening of the gap and the mixing of their states. Barriers read from transistors can be far lower. Only pure Fe, Co and Ni have spin, and no charge density wave is looked for, though a contact's free top layer can relax into one. The sheet can shift one thin slab's work function by up to about 0.3 eV.", "caution": "Some of these results are doubtful; see the notes after them.", "definitions": "The electron barrier is the sheet's conduction edge less the Fermi level, and the hole barrier the Fermi level less its valence edge. The spacing is between the two facing planes of atoms. The work of separation parts the two without letting either relax.", "free_sheet": {"structure": "1T", "lattice_A": [3.754, 3.754], "ionisation_energy_eV": 5.908, "electron_affinity_eV": 4.772}, "values": {"electron_barrier_eV": 0.402, "hole_barrier_eV": 0.734, "work_function_of_slab_underside_eV": 5.326, "vacuum_level_change_on_adding_sheet_eV": -0.292, "rigid_work_of_separation_J_per_m2": 1.165, "spacing_between_outer_planes_A": 2.327}, "cells": [{"contact_thickness": "4 planes", "contact_strains": [0.0018, 0.0018], "area_A2": 85.45, "weight": 0.5, "values": {"electron_barrier_eV": 0.424, "hole_barrier_eV": 0.712, "work_function_of_slab_underside_eV": 5.345, "vacuum_level_change_on_adding_sheet_eV": -0.288, "rigid_work_of_separation_J_per_m2": 1.138, "spacing_between_outer_planes_A": 2.339}, "largest_force_eV_per_A": 0.033, "structure_from_learned_potential": {"cell_A": [[-1.877, 9.754, 0.0], [-7.509, -6.503, 0.0], [0.0, 0.0, 26.254]], "symbols": ["Hf", "Se", "Se", "Hf", "Se", "Se", "Hf", "Se", "Se", "Hf", "Se", "Se", "Hf", "Se", "Se", "Hf", "Se", "Se", "Hf", "Se", "Se", "Pd", "Pd", "Pd", "Pd", "Pd", "Pd", "Pd", "Pd", "Pd", "Pd", "Pd", "Pd", "Pd", "Pd", "Pd", "Pd", "Pd", "Pd", "Pd", "Pd", "Pd", "Pd", "Pd", "Pd", "Pd", "Pd", "Pd", "Pd", "Pd", "Pd", "Pd", "Pd", "Pd", "Pd", "Pd", "Pd", "Pd", "Pd", "Pd", "Pd", "Pd", "Pd", "Pd", "Pd", "Pd", "Pd", "Pd", "Pd", "Pd", "Pd", "Pd", "Pd"], "positions_A": [[-9.646, 0.202, 17.847], [-9.639, 2.445, 19.221], [-7.824, 1.217, 16.146], [-11.545, 3.467, 17.626], [-11.502, 5.62, 19.181], [-9.686, 4.526, 16.016], [-7.778, 3.454, 17.579], [-7.773, 5.605, 19.152], [-5.851, 4.52, 16.053], [-9.633, 6.704, 17.606], [-9.586, 8.827, 19.237], [-7.751, 7.819, 16.036], [-4.02, 3.421, 17.669], [-4.072, 5.589, 19.254], [-2.163, 4.605, 16.174], [-5.895, 6.697, 17.631], [-5.885, 8.864, 19.182], [-3.948, 7.751, 16.16], [-7.746, 9.958, 17.642], [-7.802, 12.125, 19.176], [-5.898, 11.043, 16.016], [0.004, 0.02, 13.785], [-1.138, 2.512, 13.799], [-2.742, 0.252, 13.803], [-4.339, -2.011, 13.806], [-5.919, -4.251, 13.727], [-2.306, 5.005, 13.769], [-3.895, 2.758, 13.801], [-5.496, 0.507, 13.792], [-7.069, -1.759, 13.79], [-3.477, 7.511, 13.768], [-5.069, 5.251, 13.781], [-6.658, 3.016, 13.79], [-8.234, 0.765, 13.767], [-8.086, 2.334, 11.513], [-7.364, -4.919, 11.513], [-1.444, -0.667, 11.513], [-4.91, 6.836, 11.513], [-6.498, 4.585, 11.513], [-1.011, 4.085, 11.513], [-2.599, 1.834, 11.513], [-4.188, -0.417, 11.513], [-5.776, -2.668, 11.513], [-2.166, 6.586, 11.513], [-3.754, 4.335, 11.513], [-5.343, 2.084, 11.513], [-6.931, -0.167, 11.513], [-6.787, 1.417, 9.269], [-7.942, 3.918, 9.269], [-2.022, 8.17, 9.269], [-3.61, 5.919, 9.269], [-5.198, 3.668, 9.269], [-7.22, -3.335, 9.269], [-1.3, 0.917, 9.269], [-2.888, -1.334, 9.269], [-4.476, -3.585, 9.269], [-8.375, -0.834, 9.269], [-2.455, 3.418, 9.269], [-4.043, 1.167, 9.269], [-5.632, -1.084, 9.269], [-5.487, 0.5, 7.0], [-6.642, 3.001, 7.0], [-8.231, 0.75, 7.0], [-2.31, 5.002, 7.0], [-3.899, 2.751, 7.0], [-5.92, -4.252, 7.0], [0.0, 0.0, 7.0], [-3.466, 7.503, 7.0], [-5.054, 5.252, 7.0], [-7.076, -1.751, 7.0], [-1.155, 2.501, 7.0], [-2.744, 0.25, 7.0], [-4.332, -2.001, 7.0]]}, "structure_after_dft": {"cell_A": [[-1.877, 9.754, 0.0], [-7.509, -6.503, 0.0], [0.0, 0.0, 26.254]], "symbols": ["Hf", "Se", "Se", "Hf", "Se", "Se", "Hf", "Se", "Se", "Hf", "Se", "Se", "Hf", "Se", "Se", "Hf", "Se", "Se", "Hf", "Se", "Se", "Pd", "Pd", "Pd", "Pd", "Pd", "Pd", "Pd", "Pd", "Pd", "Pd", "Pd", "Pd", "Pd", "Pd", "Pd", "Pd", "Pd", "Pd", "Pd", "Pd", "Pd", "Pd", "Pd", "Pd", "Pd", "Pd", "Pd", "Pd", "Pd", "Pd", "Pd", "Pd", "Pd", "Pd", "Pd", "Pd", "Pd", "Pd", "Pd", "Pd", "Pd", "Pd", "Pd", "Pd", "Pd", "Pd", "Pd", "Pd", "Pd", "Pd", "Pd", "Pd"], "positions_A": [[-9.644, 0.199, 17.827], [-9.643, 2.424, 19.245], [-7.815, 1.245, 16.147], [-11.535, 3.449, 17.653], [-11.52, 5.607, 19.216], [-9.656, 4.523, 16.061], [-7.756, 3.445, 17.655], [-7.771, 5.608, 19.208], [-5.865, 4.543, 16.089], [-9.651, 6.692, 17.673], [-9.596, 8.842, 19.253], [-7.769, 7.793, 16.076], [-4.008, 3.436, 17.679], [-4.054, 5.592, 19.264], [-2.141, 4.586, 16.167], [-5.894, 6.713, 17.688], [-5.89, 8.88, 19.217], [-3.968, 7.75, 16.159], [-7.759, 9.96, 17.657], [-7.773, 12.116, 19.212], [-5.892, 11.041, 16.032], [-0.002, 0.025, 13.772], [-1.131, 2.514, 13.773], [-2.734, 0.252, 13.773], [-4.331, -2.021, 13.775], [-5.916, -4.254, 13.712], [-2.296, 4.998, 13.757], [-3.896, 2.756, 13.781], [-5.491, 0.5, 13.775], [-7.052, -1.755, 13.775], [-3.478, 7.502, 13.761], [-5.07, 5.232, 13.77], [-6.66, 3.008, 13.763], [-8.232, 0.77, 13.762], [-8.086, 2.334, 11.498], [-7.364, -4.919, 11.498], [-1.444, -0.667, 11.498], [-4.91, 6.836, 11.498], [-6.498, 4.585, 11.498], [-1.011, 4.085, 11.498], [-2.599, 1.834, 11.498], [-4.188, -0.417, 11.498], [-5.776, -2.668, 11.498], [-2.166, 6.586, 11.498], [-3.754, 4.335, 11.498], [-5.343, 2.084, 11.498], [-6.931, -0.167, 11.498], [-6.787, 1.417, 9.262], [-7.942, 3.918, 9.262], [-2.022, 8.17, 9.262], [-3.61, 5.919, 9.262], [-5.198, 3.668, 9.262], [-7.22, -3.335, 9.262], [-1.3, 0.917, 9.262], [-2.888, -1.334, 9.262], [-4.476, -3.585, 9.262], [-8.375, -0.834, 9.262], [-2.455, 3.418, 9.262], [-4.043, 1.167, 9.262], [-5.632, -1.084, 9.262], [-5.487, 0.5, 7.0], [-6.642, 3.001, 7.0], [-8.231, 0.75, 7.0], [-2.31, 5.002, 7.0], [-3.899, 2.751, 7.0], [-5.92, -4.252, 7.0], [0.0, 0.0, 7.0], [-3.466, 7.503, 7.0], [-5.054, 5.252, 7.0], [-7.076, -1.751, 7.0], [-1.155, 2.501, 7.0], [-2.744, 0.25, 7.0], [-4.332, -2.001, 7.0]]}}, {"contact_thickness": "5 planes", "contact_strains": [0.0018, 0.0018], "area_A2": 85.45, "weight": 0.5, "values": {"electron_barrier_eV": 0.381, "hole_barrier_eV": 0.755, "work_function_of_slab_underside_eV": 5.307, "vacuum_level_change_on_adding_sheet_eV": -0.296, "rigid_work_of_separation_J_per_m2": 1.191, "spacing_between_outer_planes_A": 2.315}, "largest_force_eV_per_A": 0.027, "structure_from_learned_potential": {"cell_A": [[-1.877, 9.754, 0.0], [-7.509, -6.503, 0.0], [0.0, 0.0, 28.498]], "symbols": ["Hf", "Se", "Se", "Hf", "Se", "Se", "Hf", "Se", "Se", "Hf", "Se", "Se", "Hf", "Se", "Se", "Hf", "Se", "Se", "Hf", "Se", "Se", "Pd", "Pd", "Pd", "Pd", "Pd", "Pd", "Pd", "Pd", "Pd", "Pd", "Pd", "Pd", "Pd", "Pd", "Pd", "Pd", "Pd", "Pd", "Pd", "Pd", "Pd", "Pd", "Pd", "Pd", "Pd", "Pd", "Pd", "Pd", "Pd", "Pd", "Pd", "Pd", "Pd", "Pd", "Pd", "Pd", "Pd", "Pd", "Pd", "Pd", "Pd", "Pd", "Pd", "Pd", "Pd", "Pd", "Pd", "Pd", "Pd", "Pd", "Pd", "Pd", "Pd", "Pd", "Pd", "Pd", "Pd", "Pd", "Pd", "Pd", "Pd", "Pd", "Pd", "Pd", "Pd"], "positions_A": [[-13.685, -0.939, 19.868], [-13.681, 1.226, 21.406], [-11.775, 0.107, 18.289], [-15.547, 2.312, 19.848], [-15.49, 4.432, 21.483], [-13.665, 3.427, 18.277], [-11.806, 2.293, 19.858], [-11.8, 4.453, 21.432], [-9.847, 3.37, 18.42], [-13.65, 5.564, 19.886], [-13.693, 7.724, 21.431], [-11.792, 6.638, 18.266], [-8.045, 2.302, 20.1], [-8.038, 4.541, 21.498], [-6.228, 3.339, 18.413], [-9.942, 5.576, 19.91], [-9.906, 7.744, 21.433], [-8.081, 6.624, 18.295], [-11.808, 8.78, 19.896], [-11.867, 10.942, 21.488], [-9.949, 9.969, 18.408], [-0.007, -0.003, 16.022], [-1.154, 2.494, 16.061], [-2.748, 0.231, 16.062], [-4.333, -2.001, 15.982], [-5.917, -4.238, 16.037], [-2.305, 5.003, 16.058], [-3.903, 2.75, 16.058], [-5.478, 0.487, 16.042], [-7.057, -1.748, 16.053], [-3.479, 7.501, 16.044], [-5.066, 5.265, 16.059], [-6.639, 3.009, 16.021], [-8.223, 0.744, 16.021], [-8.086, 2.334, 13.767], [-7.364, -4.919, 13.767], [-1.444, -0.667, 13.767], [-4.91, 6.836, 13.767], [-6.498, 4.585, 13.767], [-1.011, 4.085, 13.767], [-2.599, 1.834, 13.767], [-4.188, -0.417, 13.767], [-5.776, -2.668, 13.767], [-2.166, 6.586, 13.767], [-3.754, 4.335, 13.767], [-5.343, 2.084, 13.767], [-6.931, -0.167, 13.767], [-6.787, 1.417, 11.516], [-7.942, 3.918, 11.516], [-2.022, 8.17, 11.516], [-3.61, 5.919, 11.516], [-5.198, 3.668, 11.516], [-7.22, -3.335, 11.516], [-1.3, 0.917, 11.516], [-2.888, -1.334, 11.516], [-4.476, -3.585, 11.516], [-8.375, -0.834, 11.516], [-2.455, 3.418, 11.516], [-4.043, 1.167, 11.516], [-5.632, -1.084, 11.516], [-5.487, 0.5, 9.269], [-6.642, 3.001, 9.269], [-8.231, 0.75, 9.269], [-2.31, 5.002, 9.269], [-3.899, 2.751, 9.269], [-5.92, -4.252, 9.269], [0.0, 0.0, 9.269], [-3.466, 7.503, 9.269], [-5.054, 5.252, 9.269], [-7.076, -1.751, 9.269], [-1.155, 2.501, 9.269], [-2.744, 0.25, 9.269], [-4.332, -2.001, 9.269], [-4.188, -0.417, 7.0], [-5.343, 2.084, 7.0], [-6.931, -0.167, 7.0], [-1.011, 4.085, 7.0], [-2.599, 1.834, 7.0], [-6.498, 4.585, 7.0], [-8.086, 2.334, 7.0], [-2.166, 6.586, 7.0], [-3.754, 4.335, 7.0], [-5.776, -2.668, 7.0], [-7.364, -4.919, 7.0], [-1.444, -0.667, 7.0], [-4.91, 6.836, 7.0]]}, "structure_after_dft": {"cell_A": [[-1.877, 9.754, 0.0], [-7.509, -6.503, 0.0], [0.0, 0.0, 28.498]], "symbols": ["Hf", "Se", "Se", "Hf", "Se", "Se", "Hf", "Se", "Se", "Hf", "Se", "Se", "Hf", "Se", "Se", "Hf", "Se", "Se", "Hf", "Se", "Se", "Pd", "Pd", "Pd", "Pd", "Pd", "Pd", "Pd", "Pd", "Pd", "Pd", "Pd", "Pd", "Pd", "Pd", "Pd", "Pd", "Pd", "Pd", "Pd", "Pd", "Pd", "Pd", "Pd", "Pd", "Pd", "Pd", "Pd", "Pd", "Pd", "Pd", "Pd", "Pd", "Pd", "Pd", "Pd", "Pd", "Pd", "Pd", "Pd", "Pd", "Pd", "Pd", "Pd", "Pd", "Pd", "Pd", "Pd", "Pd", "Pd", "Pd", "Pd", "Pd", "Pd", "Pd", "Pd", "Pd", "Pd", "Pd", "Pd", "Pd", "Pd", "Pd", "Pd", "Pd", "Pd"], "positions_A": [[-13.664, -0.947, 19.902], [-13.681, 1.227, 21.428], [-11.785, 0.136, 18.301], [-15.564, 2.297, 19.882], [-15.497, 4.44, 21.478], [-13.681, 3.408, 18.293], [-11.803, 2.318, 19.894], [-11.804, 4.477, 21.44], [-9.862, 3.362, 18.401], [-13.664, 5.572, 19.878], [-13.673, 7.722, 21.441], [-11.798, 6.643, 18.255], [-8.045, 2.307, 20.082], [-8.047, 4.537, 21.489], [-6.228, 3.358, 18.396], [-9.943, 5.565, 19.893], [-9.923, 7.73, 21.437], [-8.054, 6.62, 18.305], [-11.798, 8.792, 19.883], [-11.856, 10.944, 21.484], [-9.93, 9.964, 18.392], [-0.012, -0.007, 16.005], [-1.151, 2.498, 16.036], [-2.745, 0.228, 16.03], [-4.333, -2.002, 15.969], [-5.925, -4.231, 16.02], [-2.307, 5.006, 16.038], [-3.902, 2.748, 16.037], [-5.466, 0.493, 16.023], [-7.057, -1.741, 16.028], [-3.479, 7.489, 16.023], [-5.069, 5.264, 16.033], [-6.638, 3.016, 16.007], [-8.215, 0.741, 16.007], [-8.086, 2.334, 13.753], [-7.364, -4.919, 13.753], [-1.444, -0.667, 13.753], [-4.91, 6.836, 13.753], [-6.498, 4.585, 13.753], [-1.011, 4.085, 13.753], [-2.599, 1.834, 13.753], [-4.188, -0.417, 13.753], [-5.776, -2.668, 13.753], [-2.166, 6.586, 13.753], [-3.754, 4.335, 13.753], [-5.343, 2.084, 13.753], [-6.931, -0.167, 13.753], [-6.787, 1.417, 11.515], [-7.942, 3.918, 11.515], [-2.022, 8.17, 11.515], [-3.61, 5.919, 11.515], [-5.198, 3.668, 11.515], [-7.22, -3.335, 11.515], [-1.3, 0.917, 11.515], [-2.888, -1.334, 11.515], [-4.476, -3.585, 11.515], [-8.375, -0.834, 11.515], [-2.455, 3.418, 11.515], [-4.043, 1.167, 11.515], [-5.632, -1.084, 11.515], [-5.487, 0.5, 9.278], [-6.642, 3.001, 9.278], [-8.231, 0.75, 9.278], [-2.31, 5.002, 9.278], [-3.899, 2.751, 9.278], [-5.92, -4.252, 9.278], [0.0, 0.0, 9.278], [-3.466, 7.503, 9.278], [-5.054, 5.252, 9.278], [-7.076, -1.751, 9.278], [-1.155, 2.501, 9.278], [-2.744, 0.25, 9.278], [-4.332, -2.001, 9.278], [-4.188, -0.417, 7.02], [-5.343, 2.084, 7.02], [-6.931, -0.167, 7.02], [-1.011, 4.085, 7.02], [-2.599, 1.834, 7.02], [-6.498, 4.585, 7.02], [-8.086, 2.334, 7.02], [-2.166, 6.586, 7.02], [-3.754, 4.335, 7.02], [-5.776, -2.668, 7.02], [-7.364, -4.919, 7.02], [-1.444, -0.667, 7.02], [-4.91, 6.836, 7.02]]}}], "notes_on_the_results": {"notes": ["the sheet is chemically bound, by over 1 J/m², so mixed states may lie in its gap, and the barriers only say where the free sheet's edges would lie"]}, "run_times": ["starting structure from the learned potential PET-MAD, 2 runs (73 to 86 atoms): 44 to 51 s each on 16 vCPUs (AMD EPYC).", "r²SCAN+rVV10 relaxation in our DFT code, 2 runs (73 to 86 atoms): 336 to 490 s each on 16 vCPUs (AMD EPYC, Intel Xeon).", "r²SCAN+rVV10 single point in our DFT code, 2 runs (73 to 86 atoms): 316 to 320 s each on 60 vCPUs (AMD EPYC).", "r²SCAN+rVV10 single points on the whole and its two parts in our DFT code, 2 runs (73 to 86 atoms): 160 to 241 s each on 16 vCPUs (AMD EPYC)."]}